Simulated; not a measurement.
{"formula": "La2Rh3IrGa4", "space_group": "P-4m2", "property": "relaxed structure and formation energy", "method": {"name": "r²SCAN", "program": "dft", "known_error": "On alloys and other crystals with few anions or none in our tests, it missed measured formation enthalpies by 0.05 eV per atom and volumes by 1.5% on average. Its competing phases and elements may have used any of our builds. Put on one zero, their energies agreed within 0.13 meV per atom in nine of ten, but about one magnetic run in fifty ended in another state."}, "notes": ["A learned potential took the relaxation's first steps, and DFT finished it. No distortion of lower symmetry was looked for, except any that an order of spins or orbitals brings, so the crystal may be unstable against one.", "The values with spin–orbit coupling rest on a further run, with no atom moved. All the others leave it out.", "The hull is built from a list of measured and predicted phases of these elements, in the same method. Most of those were relaxed by a learned potential and then loosely by DFT, which in a few left the potential's cell as it was.", "In our tests the cohesive energies of 22 transition metals missed by 0.4 eV per atom on average, and a compound carries its elements' errors in proportion.", "The states at the Fermi level are averaged over about 0.1 eV.", "A label such as Rh1 counts that element's sites, in the structure's order.", "The formation energy is relative to double hcp La, fcc Rh, fcc Ir and α-Ga.", "Our list of phases has no other structure of this formula, so none was compared."], "structure": {"cell": {"a": 4.31, "c": 10.127}, "sites": [["La", "2g", 0, 0.5, 0.2517], ["Rh", "1a", 0, 0, 0], ["Rh", "1b", 0.5, 0.5, 0], ["Rh", "1c", 0.5, 0.5, 0.5], ["Ir", "1d", 0, 0, 0.5], ["Ga", "2g", 0, 0.5, 0.6197], ["Ga", "2g", 0, 0.5, 0.8826]], "relaxed_in": "r²SCAN", "before_relaxation": {"source": "a guess, made by putting other elements into another crystal's structure, and relaxing or resizing it with learned potentials", "space_group": "P-4m2", "cell": {"a": 4.33, "c": 9.967}, "sites": [["La", "2g", 0, 0.5, 0.2515], ["Rh", "1a", 0, 0, 0], ["Rh", "1b", 0.5, 0.5, 0], ["Rh", "1c", 0.5, 0.5, 0.5], ["Ir", "1d", 0, 0, 0.5], ["Ga", "2g", 0, 0.5, 0.6203], ["Ga", "2g", 0, 0.5, 0.882]]}}, "values": {"formation_energy_eV_per_atom": -0.882, "energy_above_hull_meV_per_atom": 0, "cohesive_energy_eV_per_atom": 5.15, "band_gap_eV": 0.0, "states_at_fermi_level_per_eV_per_atom": 0.43, "unenhanced_sommerfeld_coefficient_mJ_per_K2_per_mol_of_atoms": 1.02, "density_g_per_cm3": 9.34, "volume_Å3_per_atom": 18.81, "magnetic_order": "none", "formation_energy_with_spin_orbit_eV_per_atom": -0.879, "band_gap_with_spin_orbit_eV": 0.0, "states_at_fermi_level_with_spin_orbit_per_eV_per_atom": 0.43, "dimensions_of_bonding": 3, "is_polar": false, "nearest_neighbours_Å": {"Rh–Ga": 2.46, "Ir–Ga": 2.47, "La–Rh": 3.31}, "neighbours": {"La": "6 Rh (2 at 3.31 and 4 at 3.34 Å), 2 Ir at 3.31 Å and 8 Ga (4 at 3.31 and 4 at 3.34 Å)", "Rh1 and Rh2": "4 Ga at 2.46 Å, 4 Rh at 3.05 Å and 4 La at 3.34 Å", "Rh3": "4 Ga at 2.47 Å, 4 Ir at 3.05 Å and 4 La at 3.31 Å [distorted cuboctahedron]", "Ir": "4 Ga at 2.47 Å, 4 Rh at 3.05 Å and 4 La at 3.31 Å [distorted cuboctahedron]", "Ga1": "2 Rh at 2.47 Å, 2 Ir at 2.47 Å, 1 Ga at 2.66 Å and 4 La at 3.31 Å", "Ga2": "4 Rh at 2.46 Å, 1 Ga at 2.66 Å and 4 La at 3.34 Å"}, "lowest_mixture_of_other_formulas": [{"formula": "LaRh2Ga2", "space_group": "I4/mmm", "share_of_atoms": 0.5, "formation_energy_eV_per_atom": -0.9, "structure_is_from": "OQMD"}, {"formula": "LaRhIrGa2", "space_group": "I-4m2", "share_of_atoms": 0.5, "formation_energy_eV_per_atom": -0.864, "structure_is_from": "OQMD"}], "energy_above_that_mixture_meV_per_atom": 0}, "notes_on_the_results": {"notes": ["The relaxed crystal is itself among the listed phases, one built by analogy with a form of La₂Rh₃IrGe₄.", "No lower state came from starting with parallel or opposed spins."]}, "run_times": {"relaxation_and_ground_state": ["The learned potential PET-MAD, first guess at the structure, which DFT may not use (10 atoms): 11 s on 4 vCPUs (Intel Xeon).", "r²SCAN single point, 8 runs (10 atoms): from 11 s (192 k-points, light settings) to 28 s (192 k-points, spin-polarised, light settings) on 4 vCPUs (AMD EPYC), summing to 2.6 min.", "r²SCAN single point, 4 runs (20 atoms, spin-polarised, light settings): from 16 s (98 k-points) to 39 s (96 k-points) on 16 vCPUs (AMD EPYC), summing to 93 s.", "r²SCAN relaxation (10 atoms, 196 k-points, 5 steps): 30 s on 4 vCPUs (AMD EPYC).", "r²SCAN relaxation (10 atoms, 486 k-points, 4 steps): 18 s on 16 vCPUs (AMD EPYC).", "r²SCAN single point with band energies (10 atoms, 256 k-points, bands at 126 k-points): 16 s on 16 vCPUs (AMD EPYC).", "r²SCAN single point with density of states (10 atoms, 147 k-points, 1,176-point k-mesh for the density of states): 34 s on 4 vCPUs (AMD EPYC).", "r²SCAN+SOC single point with density of states (10 atoms, 147 k-points, 1,176-point k-mesh for the density of states): 38 s on 16 vCPUs (AMD EPYC).", "Together these used 59 vCPU-minutes."]}}